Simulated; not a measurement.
{"material": "amorphous Ta₀.₉Y₀.₁O₂.₄ on monolayer WS₂", "family": "amorphous insulators on monolayer channels", "design": {"channel": "WS2", "host": "Ta", "guest": "Y", "share": 0.1, "nitrogen": 0}, "what": "one periodic stack of amorphous Ta₀.₉Y₀.₁O₂.₄ and monolayer WS₂, with two interfaces", "formula": "Ta29W12Y3H8O81S24", "method": "A stack is periodic, with one perfect trigonal prismatic sheet of 12 formula units between the two faces of a film of the insulator. The film was melted and quenched alone by the learned potential PET-MAD, with every mass set to 25 u, and four hydrogens on each face, which extra anions balance (two H₂O in an oxide). Restraints kept it within 21 Å, the anions apart, and each hydrogen on an anion near its face. That potential, with D3's dispersion, laid the sheet on the film and set the stack's height. Then r²SCAN+rVV10 relaxed its atoms for up to about eight steps at Γ, and r²SCAN at one other k-point lined up the sheet and the film's middle by the potentials at their atoms. The insulator's edges are medians over 6 cells of the glass alone, which PET-MAD quenched and r²SCAN relaxed. They are from PBE0 with 1/ε∞ of exact exchange, in one snapshot of PET-MAD's zero-point and 300 K vibrations. The sheet is cut from the 2H crystal, as r²SCAN+rVV10 relaxes that. Its edges are the free sheet's in HSE06, each moved as spin–orbit coupling moves r²SCAN's. The code is our DFT code, but for the crystal, the spin–orbit shifts and the glass's ε∞, which are VASP's.", "check_against_measurements": {"summary": "This method failed its check, against 20 barriers for holes by photoemission on MoS₂ and WS₂ of one or more layers. A change of insulator was 1.31 eV off (root mean square), where 0.5 was allowed and predicting no change gives 1.28. The values were 1.0 eV off, and the worst, one each of TiO₂ and ZnO, 2.5 eV. Three changes of channel on silica were 0.95 eV off, against 0.57. Six conduction edges by internal photoemission were from 0.4 eV too low to 1.4 eV too high. These figures are from before hydrogen was tethered to the anions in the melt. The channel's gap, which the barrier for electrons subtracts, is unchecked, as are the density, the permittivity and the bonds.", "properties": {}}, "caveats": ["The barriers rest on the dipoles of the film's faces, which the potential and the assumed amount of hydrogen set, and the standard errors leave that out. The potential feels no long-range field, and nothing keeps a film unpolarised. So a stack's barriers are for the film's middle, between faces whose own can differ by 2 eV. An insulator that is grown on a sheet may meet it quite differently, and its screening of the sheet's gap isn't included.", "A stack has a gap if r²SCAN gives it over 0.3 eV at its one k-point. The others are averaged in, and the mean is unsound if they are the majority.", "By our own rule, a cell is partly crystallised if its cations' strongest Bragg peak is over half a perfect crystal's. Glassy ones have 0.15 to 0.4 of it, and some lie between.", "The hybrid's gaps of these glasses can miss those of real films by about 2 eV either way. Silica's is 9.9 eV against a measured 8.9 (Afanas'ev and Stesmans, 2000).", "The quick quench leaves defects in some films, such as molecules of water, or silicon with under four anions."], "this_stack": {"electron_barrier_ev": 0.547, "hole_barrier_ev": 2.932, "r2scan_gap_at_one_k_point_ev": 2.034}, "mean_of_all_stacks": {"electron_barrier_ev": 0.688, "hole_barrier_ev": 2.789, "percent_with_a_gap": 100.0}, "partly_crystallised": false, "strongest_bragg_peak_of_the_cations": 0.232, "closest_pair_across_without_hydrogen": {"atoms": "S–O", "angstrom": 2.85}, "hydrogens_on_no_anion": 0, "oxygens_with_two_or_more_hydrogens": 0, "quench_ps": 14.1, "structure_from_learned_potential": {"lattice_angstrom": [[10.97, 0.0, 0.0], [-5.485, 9.5, 0.0], [0.0, 0.0, 26.073]], "sites_fractional": [["W", 0.1632, 0.6561, 0.0505], ["S", 0.8306, 0.3234, 0.9903], ["S", 0.8318, 0.3242, 0.1101], ["W", 0.331, 0.991, 0.052], ["S", 0.9985, 0.6574, 0.9905], ["S", 0.9976, 0.656, 0.1107], ["W", 0.164, 0.1563, 0.0507], ["S", 0.8313, 0.8233, 0.9904], ["S", 0.8305, 0.8234, 0.1104], ["W", 0.3311, 0.4898, 0.0501], ["S", 0.9985, 0.1562, 0.9903], ["S", 0.9976, 0.1572, 0.1103], ["W", 0.4986, 0.8236, 0.0511], ["S", 0.1637, 0.4893, 0.9906], ["S", 0.1637, 0.4889, 0.1086], ["W", 0.498, 0.3237, 0.0508], ["S", 0.165, 0.9898, 0.9914], ["S", 0.1632, 0.9902, 0.1111], ["W", 0.6642, 0.6565, 0.0504], ["S", 0.331, 0.3229, 0.9908], ["S", 0.3307, 0.3238, 0.1105], ["W", 0.8312, 0.99, 0.0504], ["S", 0.4972, 0.6574, 0.9906], ["S", 0.497, 0.656, 0.1104], ["W", 0.6643, 0.1571, 0.0507], ["S", 0.332, 0.8252, 0.993], ["S", 0.3303, 0.8223, 0.111], ["W", 0.8309, 0.4904, 0.0504], ["S", 0.4962, 0.1558, 0.9912], ["S", 0.4987, 0.1581, 0.1111], ["W", 0.9973, 0.8228, 0.0508], ["S", 0.6636, 0.4897, 0.9905], ["S", 0.6646, 0.4906, 0.1105], ["W", 0.9966, 0.3221, 0.0499], ["S", 0.6635, 0.9898, 0.9908], ["S", 0.665, 0.9907, 0.1105], ["O", 0.2745, 0.1479, 0.3219], ["Ta", 0.286, 0.2353, 0.8139], ["O", 0.0718, 0.4686, 0.7089], ["O", 0.4308, 0.7844, 0.8161], ["O", 0.0376, 0.0298, 0.4424], ["O", 0.3426, 0.755, 0.7214], ["O", 0.7214, 0.668, 0.6793], ["O", 0.117, 0.81, 0.6876], ["O", 0.1759, 0.5016, 0.2147], ["O", 0.8405, 0.7838, 0.5108], ["O", 0.1035, 0.8103, 0.4734], ["Ta", 0.9079, 0.0885, 0.4166], ["O", 0.9146, 0.8518, 0.7505], ["Ta", 0.4581, 0.3351, 0.459], ["O", 0.8155, 0.3162, 0.5049], ["O", 0.9504, 0.2438, 0.7902], ["O", 0.6942, 0.1345, 0.2905], ["Ta", 0.9536, 0.8349, 0.4537], ["Ta", 0.3932, 0.2984, 0.6787], ["O", 0.3105, 0.4099, 0.8231], ["O", 0.5455, 0.2117, 0.347], ["O", 0.2785, 0.9464, 0.5659], ["O", 0.6097, 0.3839, 0.2609], ["Ta", 0.9258, 0.08, 0.7651], ["O", 0.5797, 0.3576, 0.6993], ["Ta", 0.2549, 0.0962, 0.5603], ["O", 0.906, 0.6157, 0.753], ["O", 0.838, 0.4448, 0.3476], ["O", 0.6826, 0.0968, 0.5846], ["O", 0.7097, 0.8902, 0.2935], ["O", 0.3407, 0.7829, 0.5159], ["O", 0.0695, 0.0172, 0.5413], ["O", 0.1689, 0.5673, 0.8068], ["O", 0.9128, 0.1095, 0.6958], ["O", 0.1486, 0.8923, 0.3534], ["O", 0.3633, 0.1095, 0.7035], ["O", 0.063, 0.3156, 0.5335], ["O", 0.6349, 0.9023, 0.6766], ["O", 0.3878, 0.9177, 0.6446], ["Ta", 0.9074, 0.7412, 0.8153], ["O", 0.099, 0.6403, 0.3933], ["O", 0.7234, 0.3057, 0.7893], ["O", 0.4085, 0.2402, 0.5234], ["O", 0.8832, 0.0578, 0.5963], ["O", 0.3046, 0.4142, 0.3552], ["O", 0.3644, 0.1748, 0.4187], ["O", 0.449, 0.2345, 0.7918], ["O", 0.5083, 0.0121, 0.7503], ["O", 0.2784, 0.9098, 0.8857], ["Ta", 0.6103, 0.9695, 0.3317], ["O", 0.6891, 0.7689, 0.5948], ["O", 0.8863, 0.6748, 0.4078], ["O", 0.9976, 0.3002, 0.4273], ["Ta", 0.0179, 0.7072, 0.3451], ["Ta", 0.228, 0.7483, 0.8406], ["O", 0.0179, 0.1374, 0.3558], ["O", 0.5859, 0.5885, 0.3385], ["O", 0.4509, 0.4835, 0.6476], ["Ta", 0.2366, 0.746, 0.4537], ["O", 0.2927, 0.3238, 0.729], ["O", 0.9527, 0.8424, 0.6289], ["Ta", 0.7366, 0.7676, 0.3374], ["O", 0.1066, 0.1088, 0.7852], ["Ta", 0.1763, 0.2481, 0.3098], ["Ta", 0.3251, 0.7906, 0.5903], ["O", 0.4297, 0.7082, 0.6107], ["Ta", 0.4333, 0.5789, 0.3878], ["O", 0.8125, 0.8676, 0.4007], ["Ta", 0.0066, 0.4865, 0.6454], ["O", 0.8765, 0.743, 0.3087], ["Y", 0.867, 0.4538, 0.4363], ["O", 0.343, 0.9154, 0.4176], ["O", 0.3038, 0.6045, 0.4328], ["O", 0.5289, 0.7769, 0.3665], ["O", 0.3018, 0.363, 0.2515], ["O", 0.2356, 0.8707, 0.7843], ["O", 0.8398, 0.0751, 0.4882], ["O", 0.7299, 0.0608, 0.3874], ["Ta", 0.5383, 0.851, 0.7582], ["O", 0.271, 0.1611, 0.8798], ["Ta", 0.3536, 0.0542, 0.3624], ["O", 0.8869, 0.5526, 0.6554], ["Ta", 0.5791, 0.2178, 0.7454], ["Ta", 0.1437, 0.4112, 0.4733], ["O", 0.7023, 0.1935, 0.6908], ["O", 0.0545, 0.1427, 0.2537], ["O", 0.0198, 0.6637, 0.8449], ["Ta", 0.5665, 0.6832, 0.6535], ["O", 0.0794, 0.6525, 0.2855], ["Ta", 0.8785, 0.8917, 0.5763], ["O", 0.9581, 0.8988, 0.8604], ["Ta", 0.8513, 0.1996, 0.5422], ["Ta", 0.7535, 0.0874, 0.6515], ["O", 0.4304, 0.9505, 0.3242], ["Y", 0.2889, 0.5231, 0.7542], ["Ta", 0.0407, 0.4723, 0.2639], ["O", 0.0774, 0.3741, 0.3103], ["O", 0.6424, 0.3836, 0.4516], ["O", 0.5231, 0.535, 0.4376], ["O", 0.2756, 0.1904, 0.6216], ["Y", 0.9484, 0.4527, 0.7863], ["O", 0.7365, 0.6265, 0.8341], ["O", 0.2813, 0.3584, 0.468], ["O", 0.2686, 0.6689, 0.901], ["O", 0.7308, 0.9501, 0.7818], ["Ta", 0.2983, 0.904, 0.7133], ["O", 0.1486, 0.6302, 0.6044], ["O", 0.8521, 0.3768, 0.2459], ["O", 0.9134, 0.3087, 0.6152], ["O", 0.0854, 0.5512, 0.4837], ["O", 0.5152, 0.6737, 0.7292], ["Ta", 0.9099, 0.7278, 0.6958], ["Ta", 0.7018, 0.3137, 0.302], ["H", 0.5255, 0.3882, 0.2685], ["H", 0.2393, 0.4637, 0.2231], ["H", 0.2859, 0.3093, 0.2204], ["H", 0.9573, 0.0738, 0.2598], ["H", 0.9113, 0.892, 0.8924], ["H", 0.2679, 0.0706, 0.8847], ["H", 0.3061, 0.9027, 0.9202], ["H", 0.2805, 0.5894, 0.8935]]}, "structure_after_r2scan": {"lattice_angstrom": [[10.97, 0.0, 0.0], [-5.485, 9.5, 0.0], [0.0, 0.0, 26.073]], "sites_fractional": [["W", 0.1179, 0.6733, 0.0529], ["S", 0.7843, 0.3395, 0.993], ["S", 0.7855, 0.3401, 0.1135], ["W", 0.2855, 0.0075, 0.0543], ["S", 0.9516, 0.6739, 0.993], ["S", 0.9521, 0.6728, 0.1136], ["W", 0.1186, 0.1733, 0.0537], ["S", 0.7856, 0.8398, 0.9936], ["S", 0.7856, 0.8401, 0.1139], ["W", 0.2849, 0.5068, 0.0536], ["S", 0.9521, 0.1725, 0.9931], ["S", 0.952, 0.1741, 0.1138], ["W", 0.4526, 0.8399, 0.054], ["S", 0.1178, 0.5058, 0.993], ["S", 0.1163, 0.5067, 0.1123], ["W", 0.4523, 0.3403, 0.0537], ["S", 0.1189, 0.0067, 0.9937], ["S", 0.1183, 0.0069, 0.1142], ["W", 0.6188, 0.6729, 0.0539], ["S", 0.2854, 0.3401, 0.9935], ["S", 0.2854, 0.3403, 0.1139], ["W", 0.7856, 0.0068, 0.0537], ["S", 0.4529, 0.6735, 0.9938], ["S", 0.4518, 0.6726, 0.1141], ["W", 0.6184, 0.1733, 0.0537], ["S", 0.2866, 0.8419, 0.9947], ["S", 0.2846, 0.839, 0.114], ["W", 0.7853, 0.5066, 0.0533], ["S", 0.4515, 0.1732, 0.9936], ["S", 0.4527, 0.1741, 0.1143], ["W", 0.9523, 0.8401, 0.0538], ["S", 0.6185, 0.5067, 0.9933], ["S", 0.6194, 0.5066, 0.1139], ["W", 0.9511, 0.3393, 0.053], ["S", 0.6185, 0.0064, 0.9936], ["S", 0.6193, 0.0071, 0.114], ["O", 0.2859, 0.1352, 0.3226], ["Ta", 0.2986, 0.2382, 0.811], ["O", 0.0892, 0.4558, 0.7071], ["O", 0.4272, 0.7589, 0.809], ["O", 0.0518, 0.0199, 0.4409], ["O", 0.3466, 0.7514, 0.7162], ["O", 0.7347, 0.6662, 0.6777], ["O", 0.1277, 0.8095, 0.6847], ["O", 0.2013, 0.4905, 0.2141], ["O", 0.8559, 0.7774, 0.5101], ["O", 0.1151, 0.7989, 0.4727], ["Ta", 0.9217, 0.0789, 0.4164], ["O", 0.9299, 0.8502, 0.7456], ["Ta", 0.4707, 0.3239, 0.459], ["O", 0.828, 0.3067, 0.5046], ["O", 0.9577, 0.2223, 0.7945], ["O", 0.7079, 0.1207, 0.2901], ["Ta", 0.9658, 0.8241, 0.4524], ["Ta", 0.412, 0.3028, 0.677], ["O", 0.3092, 0.4068, 0.8234], ["O", 0.5585, 0.1971, 0.3448], ["O", 0.279, 0.9348, 0.5643], ["O", 0.6256, 0.3709, 0.2596], ["Ta", 0.9377, 0.058, 0.7702], ["O", 0.5968, 0.3565, 0.6987], ["Ta", 0.2669, 0.0919, 0.5602], ["O", 0.9199, 0.6166, 0.7573], ["O", 0.8493, 0.4314, 0.3476], ["O", 0.6987, 0.0911, 0.5855], ["O", 0.719, 0.8755, 0.2939], ["O", 0.3535, 0.7782, 0.5153], ["O", 0.083, 0.0203, 0.5407], ["O", 0.152, 0.5682, 0.8065], ["O", 0.9175, 0.0919, 0.7001], ["O", 0.162, 0.8796, 0.3517], ["O", 0.3818, 0.1123, 0.7031], ["O", 0.0757, 0.3073, 0.5339], ["O", 0.6427, 0.8989, 0.6755], ["O", 0.4032, 0.9226, 0.6414], ["Ta", 0.9203, 0.7438, 0.8137], ["O", 0.1108, 0.6307, 0.3934], ["O", 0.728, 0.3004, 0.7909], ["O", 0.4258, 0.2316, 0.5235], ["O", 0.9001, 0.0548, 0.5985], ["O", 0.3215, 0.398, 0.3596], ["O", 0.3796, 0.1637, 0.4185], ["O", 0.4628, 0.2371, 0.7915], ["O", 0.5179, 0.0065, 0.7485], ["O", 0.3277, 0.9344, 0.8779], ["Ta", 0.6238, 0.9585, 0.332], ["O", 0.7006, 0.7705, 0.5925], ["O", 0.8985, 0.6638, 0.4068], ["O", 0.0133, 0.2897, 0.4276], ["Ta", 0.0308, 0.6952, 0.3434], ["Ta", 0.2382, 0.7548, 0.84], ["O", 0.0294, 0.1296, 0.3549], ["O", 0.5981, 0.5755, 0.3402], ["O", 0.4756, 0.479, 0.6394], ["Ta", 0.2486, 0.7361, 0.4531], ["O", 0.324, 0.3447, 0.727], ["O", 0.959, 0.828, 0.626], ["Ta", 0.7481, 0.7551, 0.3378], ["O", 0.1349, 0.1132, 0.7743], ["Ta", 0.1941, 0.2421, 0.3115], ["Ta", 0.3369, 0.7891, 0.5896], ["O", 0.4388, 0.7031, 0.6098], ["Ta", 0.4494, 0.5687, 0.3902], ["O", 0.8263, 0.8577, 0.4007], ["Ta", 0.0236, 0.4803, 0.6448], ["O", 0.8876, 0.7299, 0.3087], ["Y", 0.8805, 0.4449, 0.4357], ["O", 0.355, 0.9049, 0.4171], ["O", 0.3162, 0.5949, 0.4336], ["O", 0.5458, 0.7663, 0.3689], ["O", 0.3292, 0.3577, 0.2553], ["O", 0.2449, 0.8699, 0.7807], ["O", 0.8544, 0.0645, 0.4889], ["O", 0.7432, 0.0512, 0.3882], ["Ta", 0.5475, 0.8448, 0.7539], ["O", 0.2687, 0.1505, 0.8749], ["Ta", 0.3687, 0.044, 0.3616], ["O", 0.9008, 0.5397, 0.6607], ["Ta", 0.5877, 0.2131, 0.7446], ["Ta", 0.1579, 0.4024, 0.4737], ["O", 0.7264, 0.1957, 0.6936], ["O", 0.0755, 0.1482, 0.2529], ["O", 0.0482, 0.7165, 0.8548], ["Ta", 0.5779, 0.6772, 0.6503], ["O", 0.0955, 0.6397, 0.2851], ["Ta", 0.8922, 0.889, 0.5749], ["O", 0.9448, 0.9344, 0.8383], ["Ta", 0.8639, 0.1908, 0.5424], ["Ta", 0.7716, 0.0836, 0.6537], ["O", 0.4424, 0.9352, 0.3242], ["Y", 0.2994, 0.5328, 0.7595], ["Ta", 0.0642, 0.4626, 0.2625], ["O", 0.107, 0.3782, 0.3123], ["O", 0.6548, 0.3736, 0.4497], ["O", 0.5387, 0.529, 0.4409], ["O", 0.2888, 0.1845, 0.622], ["Y", 0.9479, 0.4184, 0.7776], ["O", 0.7552, 0.6359, 0.8389], ["O", 0.296, 0.3488, 0.4697], ["O", 0.277, 0.6773, 0.9002], ["O", 0.731, 0.9333, 0.7801], ["Ta", 0.3094, 0.9032, 0.7109], ["O", 0.1598, 0.6283, 0.604], ["O", 0.8734, 0.3614, 0.2469], ["O", 0.9281, 0.3041, 0.6144], ["O", 0.0965, 0.5399, 0.4834], ["O", 0.5182, 0.6653, 0.7238], ["Ta", 0.9223, 0.7203, 0.6947], ["Ta", 0.7195, 0.3024, 0.3001], ["H", 0.5427, 0.3781, 0.2673], ["H", 0.2664, 0.4571, 0.2252], ["H", 0.3124, 0.3054, 0.2237], ["H", 0.9771, 0.0799, 0.2568], ["H", 0.897, 0.9283, 0.8702], ["H", 0.2856, 0.0704, 0.8795], ["H", 0.3589, 0.9305, 0.9122], ["H", 0.2856, 0.5943, 0.8994]]}, "definitions": "The barrier for holes is the channel's valence edge less the insulator's, and that for electrons is the insulator's conduction edge less the channel's. By our own rule, the glass's valence edge passes over one filled level for every 20 anions, which in oxides usually puts it 0.2 to 0.7 eV under the highest, and with nitrogen can put it further. Its conduction edge passes over up to as many empty levels that are spread over fewer than ten atoms.", "run_times": ["r²SCAN and HSE06 on the channel in our DFT code, 2 runs (3 to 12 atoms): 22 to 28 s each on 16 vCPUs (AMD EPYC, Intel Xeon).", "melt, quench and vibrations of the glass with PET-MAD, 6 runs (102 atoms): 2,096 to 2,597 s each on 4 vCPUs (AMD EPYC).", "r²SCAN relaxation of the glass in our DFT code, 6 runs (102 atoms): 348 to 755 s each on 16 vCPUs (AMD EPYC).", "levels of the glass in our DFT code, once with HSE06 and twice with dielectric-dependent PBE0, 6 runs (102 atoms): 241 to 563 s each on 16 vCPUs (AMD EPYC).", "melt and quench of the film with PET-MAD, 16 runs (121 atoms): 1,140 to 2,093 s each on 4 vCPUs (AMD EPYC, Intel Xeon).", "relaxation of the sheet on the film with PET-MAD and D3, 16 runs (157 atoms): 261 to 845 s each on 4 vCPUs (AMD EPYC, Intel Xeon).", "r²SCAN+rVV10 relaxation of the stack in our DFT code, 16 runs (157 atoms): 61 to 223 s each on 16 vCPUs (AMD EPYC, Intel Xeon)."]}